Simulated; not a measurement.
{"formula": "KScBr4", "space_group": "C2/c", "property": "electric field gradients and quadrupole couplings", "method": {"name": "r²SCAN+rVV10", "program": "dft", "known_error": "In our tests on 74 crystals, 83 quadrupole couplings of various elements lay typically 10% from the measured ones, and within 25% four times in five, though small ones can be far off."}, "notes": ["The gradients are for atoms at rest. Vzz is the tensor's principal value of largest size. A coupling is the size of eQVzz/h, for the isotope's tabulated quadrupole moment Q (Stone, IAEA, INDC(NDS)-0833, 2021). A site's number counts its element's sites in the structure's order.", "The remaining notes are on the crystal's structure and ground state.", "The gap of a halide in r²SCAN+rVV10 is typically 25 to 35% too narrow, by our tests."], "caution": "The crystal's structure or ground state is in some doubt; see the notes after the results.", "structure": {"cell": {"a": 9.46, "b": 14.758, "c": 6.683, "beta": 123.28}, "sites": [["K", "4e", 0, 0.137, 0.25], ["Sc", "4e", 0, 0.5821, 0.25], ["Br", "8f", 0.1583, 0.2962, 0.6817], ["Br", "8f", 0.2054, 0.4536, 0.2177]], "relaxed_in": "r²SCAN+rVV10", "starting_structure": "a calculated one from the Alexandria database"}, "values": {"sites": {"K": {"Vzz_1e21_V_per_m2": -1.65, "asymmetry": 0.22, "isotope": "39K", "quadrupole_coupling_size_MHz": 2.41, "highest_NQR_line_MHz": 1.21}, "Sc": {"Vzz_1e21_V_per_m2": 1.31, "asymmetry": 0.46, "isotope": "45Sc", "quadrupole_coupling_size_MHz": 6.98, "highest_NQR_line_MHz": 1.46}, "Br1": {"Vzz_1e21_V_per_m2": 12.3, "asymmetry": 0.59, "Vzz_axis": "towards a neighbouring Sc", "isotope": "79Br", "quadrupole_coupling_size_MHz": 91.5, "highest_NQR_line_MHz": 48.3}, "Br2": {"Vzz_1e21_V_per_m2": -14.2, "asymmetry": 0.24, "Vzz_axis": "at 88° to its shortest bond (to Sc)", "isotope": "79Br", "quadrupole_coupling_size_MHz": 106, "highest_NQR_line_MHz": 53.5}}}, "ground_state": {"method": "r²SCAN+rVV10", "program": "dft", "energy_above_hull_meV_per_atom": 43, "magnetic_order": "none"}, "notes_on_the_results": {"notes": ["By Löwdin's projections, Br1's p orbital along the axis of Vzz holds 1.75 electrons, and the two across it 1.88 each on average; Br2's p orbital along the axis of Vzz holds 1.91 electrons, and the two across it 1.80 each on average. These counts move charge from anions to cations, so they compare only between sites with like neighbours, and to about 0.03 electron. In our tests an imbalance of under 0.2 electron followed the gradient poorly.", "The remaining notes are on the crystal's structure and ground state.", "The crystal's relaxation moved far from the starting structure."]}, "run_times": {"this_property": ["r²SCAN+rVV10 single point with electric field gradients (12 atoms, 105 k-points): 8 s on 16 vCPUs (Intel Xeon).", "r²SCAN+rVV10 single point (12 atoms, 105 k-points): 13 s on 16 vCPUs (Intel Xeon).", "Together these used 5.6 vCPU-minutes."]}}